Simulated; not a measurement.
{"formula": "C4H16N10O6Se", "space_group": "P-1", "property": "effective masses", "method": {"name": "r²SCAN+rVV10 without spin–orbit coupling or phonons, as the bare bands' conductivity masses, averaged over each edge's carriers at 300 K", "program": "The DFT code and BoltzTraP2 26.3.1"}, "notes": ["A carrier's mass is the harmonic mean over directions.", "The distance to the next band is the least at one k-point, among the states within 0.1 eV of the edge.", "Values are capped at 50 mₑ. A heavier mass is only rough, and the interpolation's noise can make it far too light.", "Coordinates of k are in the reciprocal axes of the conventional cell.", "The remaining notes are on the crystal's structure and ground state.", "In a crystal of molecules, the gap in r²SCAN+rVV10 was typically 35 to 45% narrower than by G₀W₀ in our tests."], "caution": "Some of these results are doubtful; see the notes after them.", "structure": {"cell": {"a": 6.076, "b": 6.201, "c": 17.89, "alpha": 95.85, "beta": 99.81, "gamma": 96.73}, "sites": [["C", "2i", 0.0746, 0.2757, 0.0652], ["C", "2i", 0.2248, 0.7766, 0.026], ["C", "2i", 0.2759, 0.226, 0.4832], ["C", "2i", 0.4302, 0.7136, 0.4229], ["H", "2i", 0.0231, 0.7718, 0.1122], ["H", "2i", 0.0637, 0.7799, 0.5293], ["H", "2i", 0.0484, 0.1896, 0.3854], ["H", "2i", 0.0641, 0.0253, 0.2575], ["H", "2i", 0.1158, 0.2905, 0.1816], ["H", "2i", 0.1447, 0.6379, 0.3424], ["H", "2i", 0.2497, 0.7073, 0.9079], ["H", "2i", 0.2745, 0.1923, 0.2919], ["H", "2i", 0.2398, 0.2941, 0.6006], ["H", "2i", 0.315, 0.7039, 0.6908], ["H", "2i", 0.3644, 0.337, 0.1457], ["H", "2i", 0.4037, 0.9558, 0.7191], ["H", "2i", 0.3901, 0.7007, 0.3066], ["H", "2i", 0.465, 0.8102, 0.1213], ["H", "2i", 0.4351, 0.2163, 0.9651], ["H", "2i", 0.491, 0.1971, 0.4007], ["O", "2i", 0.0182, 0.2335, 0.7957], ["O", "2i", 0.1099, 0.1742, 0.2842], ["O", "2i", 0.1694, 0.4251, 0.6827], ["O", "2i", 0.3295, 0.597, 0.8276], ["O", "2i", 0.4202, 0.829, 0.6839], ["O", "2i", 0.4447, 0.2131, 0.7739], ["N", "2i", 0.0387, 0.7709, 0.0556], ["N", "2i", 0.0671, 0.1924, 0.4435], ["N", "2i", 0.1548, 0.262, 0.0012], ["N", "2i", 0.1574, 0.7498, 0.9492], ["N", "2i", 0.1928, 0.3102, 0.1362], ["N", "2i", 0.3162, 0.6627, 0.3512], ["N", "2i", 0.3446, 0.735, 0.4855], ["N", "2i", 0.3373, 0.2588, 0.5604], ["N", "2i", 0.4363, 0.8117, 0.0634], ["N", "2i", 0.4664, 0.2303, 0.4561], ["Se", "2i", 0.2396, 0.3668, 0.7711]], "relaxed_in": "r²SCAN+rVV10", "starting_structure": "a measured one from the Crystallography Open Database"}, "values": {"electron_mass_mₑ": 1.5, "electron_masses_by_direction_mₑ": {"at 7° from a": 0.93, "at 2° from b": 1.2, "at 5° from the normal to the ab plane": 6.5}, "electron_density_of_states_mass_mₑ": 1.5, "effective_density_of_conduction_states_at_300_K_per_cm3": 4.6e+19, "conduction_bottom_at": "Γ", "distance_to_the_next_conduction_band_eV": 0.02, "hole_mass_mₑ": 4.1, "hole_masses_by_direction_mₑ": {"at 3° from b": 2.0, "at 10° from a": 4.5, "normal to the ab plane": "over 50"}, "hole_density_of_states_mass_mₑ": 3.8, "effective_density_of_valence_states_at_300_K_per_cm3": 1.9e+20, "valence_top_at": "zone-boundary point k = (0.5, 0, −0.5)", "distance_to_the_next_valence_band_eV": 0.02}, "ground_state": {"method": "r²SCAN+rVV10", "program": "dft", "energy_above_hull_meV_per_atom": 175, "magnetic_order": "none"}, "notes_on_the_results": {"notes": ["Holes, whose edge lies at the zone-boundary point k = (0.5, 0, −0.5): 1.98 mₑ at 3° from b, 4.54 at 10° from a and 760 normal to the ab plane, with a harmonic mean of 4.13. Their density-of-states mass, with all bands and valleys, is 3.83 mₑ. At the edge's own wavevector, the next band lies 0.05 eV lower. Among the states within 0.1 eV of the edge, that vertical distance falls to about 0.02 eV."], "on_the_method": {"known_error": "We have no test on crystals of molecules or on bands as narrow as its holes', whose masses depend strongly on the functional, and whose real carriers often hop as small polarons."}}, "run_times": {"this_property": ["r²SCAN+rVV10 single point with band energies, 5 runs (74 atoms, 16 k-points): from 40 s (bands at 51 k-points) to 1.7 min (bands at 320 k-points) on 16 vCPUs (Intel Xeon), summing to 7.2 min.", "BoltzTraP2, band interpolation and Boltzmann transport (74 atoms, 6 bands, 390 irreducible k-points): 6 s on 4 vCPUs (AMD EPYC).", "Together these used 1.9 vCPU-hours."]}}